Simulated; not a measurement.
{"formula": "SrCa8As6", "space_group": "R-3", "property": "effective masses", "method": {"name": "r²SCAN+rVV10 without spin–orbit coupling or phonons, as the bare bands' conductivity masses, averaged over each edge's carriers at 300 K", "program": "The DFT code and BoltzTraP2 26.3.1", "known_error": "In our tests against HSE06 with spin–orbit coupling, r²SCAN's mean masses were 8% off for the electrons of 12 semiconductors and 13% off for the holes of nine, which were mostly too light."}, "notes": ["A carrier's mass is the harmonic mean over directions.", "The distance to the next band is the least at one k-point, among the states within 0.1 eV of the edge.", "Coordinates of k are in the reciprocal axes of the conventional cell.", "The remaining notes are on the crystal's structure and ground state.", "The gap in r²SCAN+rVV10 is typically 20 to 30% too narrow, by our tests."], "caution": "Some of these results are doubtful; see the notes after them.", "structure": {"cell": {"a": 8.282, "c": 21.805}, "sites": [["Sr", "3a", 0, 0, 0], ["Ca", "6c", 0, 0, 0.333], ["Ca", "18f", 0.0006, 0.335, 0.7816], ["As", "18f", 0.0008, 0.3375, 0.9224]], "relaxed_in": "r²SCAN+rVV10", "starting_structure": "a calculated one from the Alexandria database"}, "values": {"electron_mass_mₑ": 1.0, "electron_masses_by_direction_mₑ": {"in the ab plane": 1.1, "along c": 0.84}, "electron_density_of_states_mass_mₑ": 1.9, "effective_density_of_conduction_states_at_300_K_per_cm3": 6.8e+19, "conduction_bottom_at": "near k = (0, 0, 1)", "distance_to_the_next_conduction_band_eV": 0.03, "hole_mass_mₑ": 0.69, "hole_masses_by_direction_mₑ": {"in the ab plane": 2.3, "along c": 0.29}, "hole_density_of_states_mass_mₑ": 1.1, "effective_density_of_valence_states_at_300_K_per_cm3": 3.1e+19, "valence_top_at": "Γ", "distance_to_the_next_valence_band_eV": 0.33}, "ground_state": {"method": "r²SCAN+rVV10", "program": "dft", "energy_above_hull_meV_per_atom": 20, "magnetic_order": "none"}, "notes_on_the_results": {"notes": ["HSE06 puts the conduction bottom at zone-boundary point k = (0, 0.5, 1), so the electrons' masses may differ from these."]}, "run_times": {"this_property": ["r²SCAN+rVV10 single point with band energies, 6 runs (15 atoms, 3×3×3 k-mesh): from 8 s (bands at 23 k-points) to 31 s (bands at 320 k-points) on 16 vCPUs (AMD EPYC), summing to 2.3 min.", "BoltzTraP2, band interpolation and Boltzmann transport (15 atoms, 6 bands, 697 irreducible k-points): 17 s on 4 vCPUs (AMD EPYC).", "Together these used 38 vCPU-minutes."]}}